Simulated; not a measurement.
{"formula": "Sc2NiSi3", "space_group": "Fmmm", "property": "orbital make-up of the electronic states", "method": {"name": "r²SCAN, with Löwdin's projections of the states", "program": "our DFT code", "known_error": "In our tests on 61 crystals, our DFT code and VASP agreed within 0.05 eV on a centre and 1 point on a share nine times in ten, but another choice of orbitals often changes a share by 10 to 60% of itself, and typically moves a centre by 0.1 eV, or by 0.3 for an early metal's d and 0.7 for a metal's p."}, "notes": ["Our DFT code projects the states on free atoms' orbitals, made orthogonal by Löwdin's method, and our own script averages over energy, so counts and shares are approximate.", "A shell's centre is the mean energy of the middle 80% of its filled states, over all its element's atoms, and its marks are the means around their 10% and 90% points. Its count includes its share of the bonds, so a formally empty shell has one too.", "Energies are from the Fermi level, and states are counted down to −12 eV, or −17 for Sc 3d and Si 3p. A shell may have gaps between its marks, so its centre is a mean and needn't be a level. Weight in a distant band can pull a mark far out, and the centre too.", "Densities of states are of both spins, and are converged to about 5%, except beside narrow peaks and in dips. Those at the Fermi level are averaged over about 0.1 eV, so beside a steep edge they take in its tail.", "The rest of the states lies in shells that aren't named, such as most elements' outer s, or in no orbital, as between the atoms. Most metals' empty p shells aren't projected on, so their neighbours' counts and shares take in part of that weight.", "The d shell of Sc is wide enough to take in part of the neighbours' states, so its weight in the filled states and at the Fermi level can be too high."], "values": {"filled_shells": {"Sc 3d": {"electrons_per_atom": 1.9, "centre_eV": -2.21, "lower_mark_eV": -6.6, "upper_mark_eV": -0.3}, "Ni 3d": {"electrons_per_atom": 8.9, "centre_eV": -2.37, "lower_mark_eV": -3.8, "upper_mark_eV": -1.2}, "Si 3p": {"electrons_per_atom": 3.2, "centre_eV": -3.81, "lower_mark_eV": -7.8, "upper_mark_eV": -1.2}}, "states_at_the_fermi_level_per_eV_per_atom": 0.46, "mean_states_per_eV_per_atom_in_ranges_from_the_fermi_level": {"−1.5 to 0 eV": 0.52, "−0.3 to 0 eV": 0.45, "0 to 0.3 eV": 0.38, "0 to 1.5 eV": 0.34}, "shares_at_the_fermi_level_percent": {"Sc 3d": 59, "Si 3p": 15, "Ni 3d": 14, "the rest": 12}, "states_at_the_fermi_level_per_eV_per_atom_of_its_element": {"Sc 3d": 0.81, "Ni 3d": 0.38, "Si 3p": 0.14}}, "structure": {"cell": {"a": 7.496, "b": 7.73, "c": 13.438}, "sites": [["Sc", "8f", 0.25, 0.25, 0.25], ["Sc", "8g", 0.2451, 0, 0], ["Ni", "8i", 0, 0, 0.3328], ["Si", "8i", 0, 0, 0.1711], ["Si", "16m", 0, 0.2413, 0.4144]], "relaxed_in": "r²SCAN", "starting_structure": "a calculated one from the Alexandria database"}, "ground_state": {"method": "r²SCAN", "program": "our DFT code", "energy_above_hull_meV_per_atom": 31, "magnetic_order": "none"}, "notes_on_the_results": {"notes": ["Within 1.5 eV of the Fermi level the density of states, per eV and atom and averaged over about 0.1 eV, is highest (0.91) at the lower end of that range. Within 1.5 eV of the Fermi level it is lowest (0.16) at +1.00 eV."]}, "run_times": {"this_property": ["Our DFT code, r²SCAN single point with density of states (12 atoms, 7×7×7 k-mesh, 13×13×13 k-mesh for the density of states): 42 s on 16 vCPUs (AMD EPYC)."]}}